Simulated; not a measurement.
{"formula": "ScInS3", "space_group": "Cmc2_1", "property": "point defect", "of": {"defect": "Sn on In's site"}, "method": {"name": "HSE06 supercell at one k-point, with the atoms held where r²SCAN+rVV10 left them after a search in PBEsol, and corrected for its size", "program": "VASP 6.6.1, with our DFT code for the band gap and the permittivities, and pydefect 0.10.1 for the correction"}, "notes": ["Charges from +1 to −1 were calculated, in a supercell of 50 atoms whose images lie 10.0 Å apart. There, at one mean-value k-point, away from Γ, VASP relaxed eleven defect structures with PBEsol, and then, with r²SCAN+rVV10, the best at each charge that the defect held. A relaxation stops, often at its first step in the second functional, once it is predicted to gain under 4 meV more in the first or 8 meV in the second, and that gain is counted. One that runs out of steps may have up to 50 meV left. The size correction (after Kumagai and Oba) uses a static permittivity of 7.9 to 15.0 by axis.", "Only the nearest neighbours are listed, so longer bonds may be left out.", "The remaining notes are on the crystal's structure and ground state.", "The gap in r²SCAN+rVV10 is typically 20 to 30% too narrow, by our tests."], "caution": "Some of these results are doubtful; see the notes after them.", "values": {"host_band_gap_eV": 2.67, "stable_charges": [1, -1], "transition_levels": [{"charges": "+1/-1", "above_valence_band_eV": 1.74, "below_conduction_band_eV": 0.93}]}, "structure": {"cell": {"a": 3.87, "b": 19.009, "c": 6.332}, "sites": [["Sc", "4a", 0, 0.1698, 0], ["In", "4a", 0, 0.3897, 0.0615], ["S", "4a", 0, 0.0602, 0.7466], ["S", "4a", 0, 0.2738, 0.2669], ["S", "4a", 0, 0.3924, 0.682]], "relaxed_in": "r²SCAN+rVV10", "starting_structure": "a calculated one from the Alexandria database"}, "ground_state": {"method": "r²SCAN+rVV10", "program": "our DFT code", "energy_above_hull_meV_per_atom": 52, "magnetic_order": "none"}, "notes_on_the_results": {"notes": ["VASP then ran HSE06 on three of the defect's structures and on the perfect cell, with the atoms held. Those are the states that were stable in r²SCAN or might become so, and the hybrid hasn't tested any other charge. The valence-band top is the perfect cell's highest level, moved by r²SCAN's step from its k-point to the true top, and the gap of 2.7 eV is HSE06's by our DFT code.", "As the Fermi level rises through the gap, the defect's charge goes from +1 to −1. (+1/−1) lies 1.74 eV above the valence-band top and 0.93 eV below the conduction-band bottom. It takes more than one electron at once (negative U), and there the charge 0 lies 0.19 eV higher.", "Counting from the valence-band top, the study from r²SCAN+rVV10's energies, in the same gap, has (+1/−1) at 1.65 eV.", "At a charge of +1, it has 4 S at 2.37 to 2.47 Å, where In had 4 S at 2.40 to 2.56 Å. At a charge of −1, it has 4 S at 2.54 to 2.93 Å and 1 Sc at 3.10 Å, where In had 4 S at 2.40 to 2.56 Å, and lies 0.9 Å off the site, and one S atom has moved 0.8 Å away from the defect's site.", "HSE06 often makes so wide a gap too narrow, by a few tenths of an eV or, in the widest, by over 2 eV, so levels may lie further from one edge or both than is given, and one just inside the true gap may be missed."], "on_the_method": {"known_error": "Twenty donors' levels were 0.13 eV from measured ones on average, but the eight deeper than 0.1 eV were 0.3 off and the worst 1.2."}}, "run_times": {"this_property": ["Our DFT code, r²SCAN single point, 2 runs (10 atoms): 6 s (36 k-points) and 12 s (200 k-points) on 4 vCPUs (AMD EPYC).", "Our DFT code, r²SCAN single point with band energies, 2 runs (10 atoms, 36 k-points): 6 s (bands at 14 k-points) and 23 s (bands at 62 k-points) on 4 vCPUs (AMD EPYC).", "Our DFT code, HSE06 single point with band energies (10 atoms, 36 k-points, bands at 1 k-point): 43 s on 16 vCPUs (AMD EPYC).", "Our DFT code, r²SCAN single point with band energies (10 atoms, 135 k-points, bands at 4 k-points): 14 s on 4 vCPUs (AMD EPYC).", "Our DFT code, r²SCAN DFPT Γ-point phonons, permittivity and Born charges with their ground state (10 atoms, 60 k-points, further k-points of its own for the field's response): 54 s on 16 vCPUs (AMD EPYC).", "pydefect, finite-size charge corrections, 12 runs: 2 to 3 s each on 4 vCPUs (AMD EPYC), summing to 31 s.", "Its runs, timed or not, include those on the perfect crystal, and the semilocal search for the defect's structures."]}}